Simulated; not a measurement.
{"formula": "Pb2ScPaO6", "space_group": "C2/m", "property": "refractive index and optical absorption", "method": {"name": "r²SCAN with spin–orbit coupling, by independent particles, with the shift that would give HSE06's gap without the coupling, and without excitons, local fields or phonons", "program": "dft", "known_error": "In our tests it missed 15 measured gaps of compounds of Tl, Pb or Bi by 0.4 eV on average, mostly too low, and eight refractive indices were 4% too high."}, "notes": ["Each transition is smeared by 0.1 eV, which limits how well an onset is placed.", "r²SCAN misplaces the f levels of Pa, so the transitions from or to them are unreliable.", "The remaining notes are on the crystal's structure and ground state.", "Few compounds of Pa have been made, so a missing competing phase is likelier than usual.", "Where empty 5f levels set the gap, that in r²SCAN can be far narrower than a hybrid functional's, and we haven't tested it against measurement.", "With spin–orbit coupling a gap in r²SCAN is usually too narrow, so it needn't be nearer the real one than the gap without."], "structure": {"cell": {"a": 10.106, "b": 5.938, "c": 6.091, "beta": 125.39}, "sites": [["Pb", "4i", 0.2548, 0, 0.7924], ["Sc", "2a", 0, 0, 0], ["Pa", "2d", 0, 0.5, 0.5], ["O", "4i", 0.2495, 0, 0.328], ["O", "8j", 0.0566, 0.2471, 0.8136]], "relaxed_in": "r²SCAN", "starting_structure": "a calculated one from the Alexandria database"}, "values": {"refractive_index_at_long_wavelengths": 2.36, "electronic_permittivity": 5.56, "refractive_index_at_589_nm": 2.47, "refractive_index_at_589_nm_by_polarisation": {"at 5° from c": 2.43, "along b": 2.45, "nearly perpendicular to the bc plane": 2.52}, "birefringence_at_long_wavelengths": 0.064, "birefringence_at_589_nm": 0.086, "abbe_number": null, "onset_of_direct_absorption_at_1_per_μm_eV": 2.85, "onset_above_band_gap_eV": 0.25, "onset_of_direct_absorption_at_10_per_μm_eV": 3.94, "direct_absorption_at_589_nm_per_μm": 0, "efficiency_of_an_ideal_solar_cell_0.5_μm_thick_by_direct_absorption_percent": 5.9}, "ground_state": {"method": "r²SCAN", "program": "dft", "energy_above_hull_meV_per_atom": 66, "magnetic_order": "none"}, "notes_on_the_results": {"notes": ["Every transition is moved up by 0.65 eV, which without the coupling would make the least direct gap 3.01 eV, as in HSE06. The coupling narrows r²SCAN's least direct gap by 0.33 eV, to 2.04 eV, which the shift makes 2.68 eV. It narrows r²SCAN's band gap by 0.33 eV, and the same change turns the 2.93 eV in HSE06 into 2.60 eV.", "Some polarisation reaches 1 per μm at 2.69 eV, and at 3.47 eV all of them do, a spread of 0.77 eV. The first polarisation lies nearly perpendicular to the bc plane and the last along b, 90° apart.", "Up to 10 eV, the mean ε₂, smoothed by 0.1 eV, has a peak of 7.8 at 6.0 eV.", "The mean index rises by 0.0983 from 656 to 486 nm, for an Abbe number of 14.9, which doesn't count, since the crystal absorbs at or near those wavelengths.", "Sunlight (AM1.5G) offers 5.1 mA/cm² above the band gap of 2.60 eV, of which a film 500 nm thick on a mirror, with no reflection at its front, absorbs 2.8 by direct transitions. With only the radiative loss of a perfect absorber with that gap, a film's efficiency would be 5.9%.", "Without the coupling, by the same functional and shift, absorption would reach 1 per μm at 3.17 eV, which is 0.24 eV above its band gap of 2.93 eV; the spread between polarisations would be 0.78 eV; the index at 589 nm would be 2.42; the Abbe number would be 19.1; a film's efficiency would be 2.9%."]}, "run_times": {"this_property": ["r²SCAN single point (10 atoms, 4×4×4 k-mesh): 12 s on 4 vCPUs (Intel Xeon).", "HSE06 single point with band energies (10 atoms, 4×4×4 k-mesh, bands at 1 k-point): 34 s on 16 vCPUs (Intel Xeon).", "r²SCAN+SOC single point with band energies (10 atoms, 4×4×4 k-mesh, with a search for the band edges over many further k-points): 21 s on 16 vCPUs (Intel Xeon).", "r²SCAN+SOC single point with independent-particle optics (10 atoms, 5×5×5 k-mesh, 15×15×15 k-mesh for the optics, 98 empty bands): 22 min on 32 vCPUs (Intel Xeon).", "r²SCAN single point with independent-particle optics (10 atoms, 5×5×5 k-mesh, 15×15×15 k-mesh for the optics, 93 bands): 97 s on 16 vCPUs (Intel Xeon).", "r²SCAN single point with independent-particle optics (10 atoms, 5×5×5 k-mesh, 93 bands, k·p interpolation between the k-points): 94 s on 4 vCPUs (Intel Xeon).", "Together these used 13 vCPU-hours."]}}